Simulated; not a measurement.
{"formula": "WNiRh6", "space_group": "C2/m", "property": "magnetic ground state among collinear orders", "method": {"name": "r²SCAN", "program": "dft", "known_error": "On metals of V to Ni other than oxides and halides in our tests, it told rightly whether a magnet has a net moment or is an antiferromagnet in 82 of 96, made strong magnets' net moments 14% too large on average, and gave moments to 13 of 22 that have no magnetic order. Its competing phases and elements may have used any of our builds. Put on one zero, their energies agreed within 0.13 meV per atom in nine of ten, but about one magnetic run in fifty ended in another state."}, "notes": ["The moments are spins alone, and a site's is that within a sphere whose radius is about 0.4 of its atom's shortest bond.", "A label such as Rh1 counts that element's sites, in the structure's order.", "The values with spin–orbit coupling rest on a further run, with no atom moved and the spins started along c. All the others leave it out.", "Moments that are too large can reverse the polarisation's sign, as they do in iron.", "In our tests r²SCAN made most magnetic metals' net moments too large, a few by over half. A weak moment can be several times too large, and even a large one may not be real."], "caution": "Some of these results are doubtful; see the notes after them.", "values": {"magnetic_order": "ferromagnetic", "kind_of_order_is_decided_in_this_method": true, "net_moment_μB_per_formula_unit": 0.72, "magnetisation_T": 0.078, "site_moments_μB": {"W": -0.05, "Ni": 0.55, "Rh1": 0.05, "Rh2": 0.08}, "spin_polarisation_at_fermi_level_percent": -9, "with_spin_orbit": {"sizes_of_spin_moments_μB": {"Ni": 0.48}, "net_spin_moment_μB_per_formula_unit": 0.53}, "without_it_on_the_same_k_points": {"sizes_of_spin_moments_μB": {"Ni": 0.49}, "net_spin_moment_μB_per_formula_unit": 0.53}, "list_of_orders": [{"order": "parallel spins", "energy_meV_per_magnetic_atom": 0}, {"order": "spins opposed in none of the Ni–Ni pairs at 3.80 Å, all at 4.64 Å and all at 7.09 Å (0.3 μB on Ni)", "energy_meV_per_magnetic_atom": 4.9}, {"order": "spins opposed in half of the Ni–Ni pairs at 3.80 Å, 1/4 at 4.64 Å and half at 7.09 Å (0.3 μB on Ni)", "energy_meV_per_magnetic_atom": 5.7}, {"order": "spins opposed in none of the Ni–Ni pairs at 3.80 Å, all at 4.64 Å and half at 7.09 Å (0.3 μB on Ni)", "energy_meV_per_magnetic_atom": 5.9}]}, "structure": {"cell": {"a": 8.459, "b": 3.797, "c": 7.589, "beta": 116.69}, "sites": [["W", "2a", 0, 0, 0], ["Ni", "2c", 0, 0, 0.5], ["Rh", "4i", 0.2502, 0, 0.8743], ["Rh", "4i", 0.2509, 0, 0.3761], ["Rh", "4i", 0.4987, 0, 0.7509]], "relaxed_in": "r²SCAN", "starting_structure": "a calculated one from the Alexandria database"}, "ground_state": {"method": "r²SCAN", "program": "dft", "energy_above_hull_meV_per_atom": 62}, "notes_on_the_results": {"notes": ["By their coarse meshes of k-points, the list's energies can be several meV off.", "The polarisation is averaged over about 0.1 eV, and is negative since it favours the minority spin.", "DFT often gives a metal weak moments that the real one lacks, so this one's may not be real.", "This is the lowest state found from eight collinear starts. The list's distances and energies, per Ni, are from rougher runs with fewer k-points, on the structure relaxed from parallel spins. With the full k-points, and relaxed only where that promised a gain, the best other state lies 5.9 meV per Ni higher. The list leaves out further states, from +6.1 up.", "Its states at the Fermi level have no value with spin–orbit coupling, since the ground state and the further runs with it and without it don't all have the same net moment, which may or may not be the coupling's doing."]}}